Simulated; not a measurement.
{"material": "amorphous SiO₂/largely crystalline HfO₂ with an oxide layer of 75% Ti and 25% Te", "family": "dipole layers between amorphous silica and largely crystalline hafnia", "design": {"dopant": "Ti", "codopant": "Te", "share": 25}, "added_cations_1e14_per_cm2": {"Te": 1.81, "Ti": 5.44}, "method": "Learned potentials made this structure. NEP89 quenched the two films, and PET-MAD relaxed them, and then, with every mass set to 25 u, melted the middle of the stack at 5000 K, held it at 3200 K for 4.5 ps, cooled it to 1400 K in 9 ps and then to 100 K, and relaxed it. r²SCAN at 500 eV (PAW, Γ point, dipole correction) then relaxed it for up to 12 steps, towards 0.12 eV/Å. Atoms tagged 0 stayed where the potentials put them, and those tagged 2 moved as one body. The undoped stacks' and crystalline oxides' values were calculated beforehand in the DFT code, with the same PAW files. A threshold shift is the vacuum step of a blank, which is the same stack with a layer of HfO₂, less this stack's.", "check_against_measurements": "This method missed its check: for six elements, differences between mean shifts were 0.32 V off, where 0.25 was allowed and predicting no change gives 0.44. That supports a large change's direction, and not its size. The other quantities are unchecked. No measured shift was compared for Te. Measured with Ti alone, in other stacks: about +0.25 V for 1 nm of its oxide (Maeng et al., Applied Physics Letters 96, 082905, 2010).", "limits": "There is no silicon channel, gate metal or fixed charge, and the layer was put at the interface by hand. The potentials have no explicit long-range electrostatics. PET-MAD's energies favour large dipoles more than r²SCAN's do, so it probably exaggerates differences between layers. The slab's free faces can set its gap. The melt's height is fixed by an assumed volume for each oxide, which the added thickness mostly repeats.", "note": "This is one small glass. Its step scatters from glass to glass by 0.6 to 1.2 V, depending on the layer, so only the mean of many is a prediction. A state's shares are as the DFT code divides it among the atoms, and another division would give other shares.", "zero_of_the_shifts": "The blank only adds HfO₂ to HfO₂, which should shift nothing, yet its vacuum step lies 0.26 ± 0.05 V from that of the stack with no layer, for an unknown cause. So the zero of these shifts is unsure by about that much, and those from the blank were mostly more negative than the measured ones.", "threshold_shift_of_all_cells_V": {"mean": -0.373, "standard_error": 0.063, "cells": 126, "mean_from_the_stack_with_no_layer": -0.104}, "r2SCAN": {"vacuum_step_hafnia_less_silica_eV": -2.161, "slab_gap_eV": 3.53, "highest_filled_state_shares": {"O": 0.81, "Si": 0.01, "Hf": 0.01, "Ti": 0.05, "Te": 0.12}, "lowest_empty_state_shares": {"O": 0.22, "Si": 0.0, "Hf": 0.07, "Ti": 0.71, "Te": 0.0}, "threshold_shift_V": 0.746, "largest_force_left_eV_per_angstrom": 0.101, "dopants": {"Te": {"effective_coordination_number": 3.37, "oxygen_bond_angstrom": 1.933, "share_of_its_oxygens_on_Si": 0.43, "share_of_its_oxygens_on_Hf": 0.29}, "Ti": {"effective_coordination_number": 4.04, "oxygen_bond_angstrom": 1.844, "share_of_its_oxygens_on_Si": 0.32, "share_of_its_oxygens_on_Hf": 0.59}}, "Si_O_Si_bridges": 40, "oxygens_on_one_Si": 16, "O_O_bonds": 0}, "structure_from_the_learned_potentials": {"cell_angstrom": [10.5, 10.5, 29.0], "elements": "O O O O O Si Si O Si Si Si O Si Si O O O Si O Si Si O O Si Si Si O O O O O Si O O O O O O O O Si O O O Si O O O O O O O O Si O O O Si Si O Si Si Si O Si O Si O O O O O Hf O O O Hf O Hf O O O O O O O Hf O O O Hf Hf O O O O Hf O O O O O O Hf Hf O Hf O Hf O O Hf O O Hf Hf O O Hf O Hf O Hf O Hf O Hf O O Hf O Hf O O Hf O O O O O O O Hf Hf O O O O O O Ti O O Ti O O Te O Ti O Ti Ti O O Ti O O Te", "tags": "101011000000111100101101001100010011001110100001010111001011010010110110211222221212112212212221212111111112222111222112211211122212121221211211111111111111111111111111", "positions_angstrom": [[4.987, 8.338, 14.619], [6.463, 9.793, 5.13], [5.961, 3.211, 13.394], [7.145, 3.904, 5.511], [8.524, 4.976, 15.393], [9.369, 0.822, 8.904], [5.062, 9.721, 5.968], [4.737, 3.018, 6.054], [2.286, 0.317, 6.048], [1.471, 7.931, 7.317], [6.609, 5.971, 8.404], [3.157, 4.156, 7.784], [2.337, 5.303, 11.858], [6.54, 8.57, 14.963], [1.23, 8.105, 8.878], [9.114, 6.554, 12.59], [5.326, 6.929, 8.029], [5.747, 4.28, 6.246], [2.33, 6.844, 12.34], [3.699, 2.698, 7.244], [0.236, 8.662, 10.016], [4.695, 2.633, 11.15], [3.79, 0.089, 5.412], [4.514, 3.259, 12.627], [8.681, 3.822, 6.079], [6.807, 9.943, 8.398], [10.032, 10.094, 9.696], [4.025, 8.554, 11.368], [4.597, 8.189, 5.859], [6.177, 4.528, 7.797], [0.676, 4.201, 8.423], [3.891, 1.894, 9.95], [8.748, 3.639, 7.699], [8.982, 10.395, 5.191], [5.182, 0.413, 14.777], [6.933, 6.074, 9.992], [1.889, 9.407, 6.76], [8.011, 6.479, 7.683], [9.747, 2.22, 9.619], [7.731, 0.676, 8.934], [2.148, 4.091, 9.084], [4.516, 2.015, 8.463], [3.75, 2.369, 13.795], [9.978, 0.842, 7.408], [9.97, 1.032, 5.792], [5.452, 10.163, 7.508], [8.366, 7.775, 5.368], [2.428, 2.633, 9.827], [2.732, 6.909, 7.065], [1.319, 8.942, 11.175], [0.962, 0.732, 5.184], [8.935, 1.1, 17.719], [3.934, 0.323, 10.293], [2.557, 8.41, 12.038], [9.45, 2.54, 5.432], [2.49, 1.681, 6.922], [7.274, 7.134, 14.97], [7.912, 9.303, 5.709], [5.018, 9.729, 10.841], [6.128, 9.245, 9.711], [9.066, 6.73, 6.423], [7.655, 6.119, 16.145], [4.341, 6.862, 6.72], [4.889, 5.607, 5.814], [10.011, 7.739, 16.901], [9.337, 5.275, 5.741], [9.737, 3.704, 8.968], [7.45, 9.536, 14.036], [0.046, 7.358, 6.753], [2.402, 5.216, 10.22], [9.394, 4.799, 10.067], [7.828, 9.237, 7.343], [9.508, 9.368, 22.33], [5.769, 7.679, 18.947], [2.42, 0.936, 15.694], [0.12, 0.618, 22.05], [6.839, 7.618, 23.421], [5.688, 2.368, 23.86], [4.248, 2.366, 22.34], [2.88, 9.359, 23.802], [2.292, 8.988, 19.562], [0.435, 5.868, 23.866], [3.283, 6.404, 17.445], [5.688, 5.871, 23.86], [3.976, 5.744, 20.193], [9.832, 9.383, 12.88], [6.84, 4.118, 23.426], [2.878, 5.863, 23.814], [1.384, 4.291, 18.646], [0.121, 4.116, 22.053], [9.505, 2.368, 22.332], [1.724, 5.076, 16.852], [2.842, 0.616, 21.855], [5.368, 4.116, 22.044], [2.879, 2.358, 23.819], [6.869, 5.441, 19.494], [9.506, 5.868, 22.329], [5.975, 0.32, 19.032], [0.436, 2.365, 23.87], [8.821, 3.953, 17.703], [3.89, 2.324, 20.225], [7.428, 2.341, 15.279], [6.748, 9.196, 16.467], [9.931, 5.046, 13.614], [7.827, 7.232, 19.665], [2.875, 3.68, 15.923], [1.282, 0.002, 20.186], [5.369, 7.614, 22.034], [4.251, 5.864, 22.339], [2.845, 7.604, 21.854], [8.127, 2.372, 23.798], [2.913, 4.097, 19.809], [10.417, 0.132, 15.105], [1.422, 1.011, 18.598], [1.588, 7.613, 23.439], [1.586, 4.113, 23.446], [8.096, 4.118, 21.841], [4.131, 9.26, 17.249], [3.608, 9.673, 15.138], [8.095, 0.622, 21.841], [6.836, 0.619, 23.423], [7.046, 2.573, 19.483], [8.22, 0.644, 19.521], [8.127, 9.369, 23.79], [8.494, 4.04, 19.63], [9.87, 9.851, 20.222], [0.227, 0.627, 17.022], [2.843, 4.106, 21.862], [0.437, 9.366, 23.867], [4.252, 9.364, 22.332], [9.457, 2.304, 20.249], [1.588, 0.614, 23.441], [0.73, 6.819, 17.496], [0.124, 7.619, 22.045], [5.28, 2.2, 18.745], [5.688, 9.368, 23.853], [8.128, 5.872, 23.793], [8.316, 4.197, 12.358], [8.098, 7.616, 21.838], [0.691, 5.206, 15.199], [9.561, 3.066, 14.199], [5.366, 0.618, 22.038], [2.364, 8.197, 17.742], [5.114, 5.824, 18.389], [9.309, 5.91, 20.168], [1.009, 4.611, 12.438], [5.163, 2.074, 16.815], [4.305, 3.982, 18.346], [9.522, 7.617, 10.224], [8.564, 6.976, 17.368], [7.932, 2.777, 13.275], [10.429, 9.138, 17.607], [0.326, 2.602, 16.337], [5.5, 2.068, 15.08], [1.94, 8.802, 15.914], [9.964, 7.837, 15.296], [1.898, 2.524, 14.81], [7.744, 9.15, 19.087], [8.596, 6.157, 10.893], [2.355, 9.245, 13.457], [5.907, 9.277, 18.033], [0.36, 9.156, 14.289], [6.317, 5.587, 16.831], [3.702, 4.641, 12.473], [8.952, 3.147, 16.076], [5.927, 10.301, 12.032], [8.222, 1.191, 12.391], [7.928, 9.834, 12.235]]}, "structure_after_r2SCAN": {"cell_angstrom": [10.5, 10.5, 29.0], "elements": "O O O O O Si Si O Si Si Si O Si Si O O O Si O Si Si O O Si Si Si O O O O O Si O O O O O O O O Si O O O Si O O O O O O O O Si O O O Si Si O Si Si Si O Si O Si O O O O O Hf O O O Hf O Hf O O O O O O O Hf O O O Hf Hf O O O O Hf O O O O O O Hf Hf O Hf O Hf O O Hf O O Hf Hf O O Hf O Hf O Hf O Hf O Hf O O Hf O Hf O O Hf O O O O O O O Hf Hf O O O O O O Ti O O Ti O O Te O Ti O Ti Ti O O Ti O O Te", "tags": "101011000000111100101101001100010011001110100001010111001011010010110110211222221212112212212221212111111112222111222112211211122212121221211211111111111111111111111111", "positions_angstrom": [[4.805, 8.143, 14.558], [6.463, 9.793, 5.13], [5.856, 2.986, 13.427], [7.145, 3.904, 5.511], [8.197, 4.739, 15.333], [9.381, 0.828, 8.911], [5.062, 9.721, 5.968], [4.737, 3.018, 6.054], [2.286, 0.317, 6.048], [1.471, 7.931, 7.317], [6.609, 5.971, 8.404], [3.157, 4.156, 7.784], [2.299, 5.2, 11.91], [6.349, 8.358, 14.948], [1.262, 8.116, 8.883], [8.979, 6.383, 12.523], [5.326, 6.929, 8.029], [5.747, 4.28, 6.246], [2.334, 6.746, 12.374], [3.699, 2.698, 7.244], [0.269, 8.692, 10.006], [4.591, 2.509, 11.185], [3.79, 0.089, 5.412], [4.405, 3.082, 12.678], [8.681, 3.822, 6.079], [6.807, 9.943, 8.398], [10.101, 10.133, 9.707], [3.982, 8.496, 11.374], [4.597, 8.189, 5.859], [6.177, 4.528, 7.797], [0.676, 4.201, 8.423], [3.842, 1.82, 9.92], [8.748, 3.639, 7.699], [8.982, 10.395, 5.191], [5.023, 0.18, 14.932], [6.902, 6.076, 9.989], [1.889, 9.407, 6.76], [8.011, 6.479, 7.683], [9.747, 2.229, 9.627], [7.746, 0.655, 8.955], [2.144, 4.05, 9.081], [4.516, 2.015, 8.463], [3.628, 2.162, 13.828], [9.978, 0.842, 7.408], [9.97, 1.032, 5.792], [5.452, 10.163, 7.508], [8.366, 7.775, 5.368], [2.386, 2.562, 9.774], [2.732, 6.909, 7.065], [1.294, 8.874, 11.224], [0.962, 0.732, 5.184], [8.581, 0.657, 17.837], [3.891, 0.241, 10.228], [2.531, 8.319, 12.075], [9.45, 2.54, 5.432], [2.49, 1.681, 6.922], [7.052, 6.908, 14.901], [7.912, 9.303, 5.709], [4.972, 9.67, 10.823], [6.12, 9.228, 9.707], [9.066, 6.73, 6.423], [7.363, 5.9, 16.104], [4.341, 6.862, 6.72], [4.889, 5.607, 5.814], [9.747, 7.468, 16.897], [9.337, 5.275, 5.741], [9.735, 3.706, 8.968], [7.29, 9.369, 14.09], [0.046, 7.358, 6.753], [2.391, 5.118, 10.276], [9.372, 4.79, 10.081], [7.828, 9.237, 7.343], [9.073, 8.962, 22.375], [5.41, 7.293, 19.026], [2.348, 0.704, 15.781], [-0.314, 0.212, 22.096], [6.405, 7.212, 23.466], [5.253, 1.962, 23.906], [3.814, 1.96, 22.386], [2.445, 8.953, 23.848], [2.005, 8.693, 19.578], [0.001, 5.462, 23.912], [2.95, 6.073, 17.474], [5.254, 5.465, 23.906], [3.624, 5.357, 20.236], [9.701, 9.199, 12.929], [6.406, 3.712, 23.472], [2.444, 5.457, 23.86], [1.044, 3.98, 18.709], [-0.313, 3.71, 22.099], [9.071, 1.962, 22.378], [1.372, 4.736, 16.901], [2.408, 0.21, 21.901], [4.934, 3.71, 22.09], [2.445, 1.952, 23.864], [6.508, 5.032, 19.482], [9.072, 5.462, 22.374], [5.647, -0.04, 19.002], [0.002, 1.959, 23.915], [8.512, 3.622, 17.71], [3.545, 1.936, 20.262], [7.366, 2.049, 15.235], [6.502, 8.861, 16.507], [9.76, 4.827, 13.534], [7.427, 6.833, 19.739], [2.618, 3.459, 15.92], [0.888, -0.394, 20.241], [4.935, 7.208, 22.08], [3.816, 5.458, 22.385], [2.411, 7.198, 21.9], [7.692, 1.966, 23.844], [2.57, 3.716, 19.852], [10.296, -0.091, 15.19], [1.04, 0.735, 18.735], [1.154, 7.207, 23.485], [1.152, 3.707, 23.491], [7.661, 3.712, 21.887], [3.868, 8.9, 17.288], [3.435, 9.416, 15.221], [7.661, 0.216, 21.886], [6.402, 0.213, 23.469], [6.661, 2.208, 19.546], [7.82, 0.249, 19.595], [7.693, 8.963, 23.836], [8.133, 3.653, 19.626], [9.476, 9.428, 20.28], [-0.131, 0.409, 17.131], [2.409, 3.7, 21.907], [0.003, 8.96, 23.913], [3.818, 8.958, 22.378], [9.056, 1.908, 20.304], [1.154, 0.208, 23.487], [0.432, 6.515, 17.504], [-0.311, 7.213, 22.091], [4.941, 1.832, 18.759], [5.254, 8.962, 23.899], [7.693, 5.466, 23.838], [8.201, 3.932, 12.346], [7.664, 7.21, 21.884], [0.307, 4.912, 15.279], [9.457, 2.855, 14.154], [4.932, 0.212, 22.084], [2.049, 7.89, 17.742], [4.76, 5.462, 18.376], [8.905, 5.518, 20.225], [0.943, 4.544, 12.486], [5.139, 2.026, 16.821], [3.961, 3.62, 18.389], [9.525, 7.681, 10.182], [8.299, 6.702, 17.318], [7.829, 2.508, 13.228], [10.255, 8.844, 17.627], [0.085, 2.342, 16.404], [5.428, 1.834, 15.1], [1.742, 8.478, 15.885], [9.754, 7.634, 15.296], [1.785, 2.209, 14.823], [7.374, 8.744, 19.148], [8.592, 6.232, 10.781], [2.271, 9.121, 13.499], [5.632, 8.875, 18.065], [0.224, 8.941, 14.348], [6.01, 5.427, 16.821], [3.615, 4.481, 12.571], [8.781, 3.016, 15.992], [5.856, 10.227, 12.046], [8.209, 0.934, 12.347], [7.812, 9.603, 12.289]]}, "run_times": ["melt and quench of 2 cells with the learned potential PET-MAD, 64 runs (168 atoms): 2,744 to 5,994 s each on 4 vCPUs (AMD EPYC, Intel Xeon).", "r²SCAN relaxation, 128 runs (168 atoms): 97 to 1,153 s each on 16 vCPUs (AMD EPYC, Intel Xeon).", "HSE06 single point, 4 runs (168 atoms): 422 to 689 s each on 16 vCPUs (AMD EPYC, Intel Xeon)."]}